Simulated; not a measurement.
{"formula": "AgZnBr3", "space_group": "C2/m", "property": "band gap", "method": {"name": "HSE06, without phonons or spin–orbit coupling, but for the values that name the coupling", "program": "dft", "known_error": "In our tests on 80 compounds of Cu or Ag, HSE06 missed the measured gap by 0.35 eV on average, and was usually too narrow."}, "notes": ["Coordinates of k are in the reciprocal axes of the conventional cell."], "values": {"band_gap_eV": 3.11, "gap_type": "indirect", "valence_top_at": "zone-boundary point k = (1, 0, 0)", "conduction_bottom_at": "Γ", "least_direct_gap_eV": 3.2, "least_direct_gap_at": "Γ", "band_gap_with_spin_orbit_eV": 3.1}, "structure": {"cell": {"a": 13.205, "b": 3.918, "c": 10.662, "beta": 93.4}, "sites": [["Ag", "4i", 0.1423, 0, 0.3967], ["Zn", "4i", 0.4225, 0, 0.2019], ["Br", "4i", 0.1393, 0, 0.9125], ["Br", "4i", 0.3589, 0, 0.4118], ["Br", "4i", 0.3964, 0, 0.7783]], "relaxed_in": "r²SCAN+rVV10", "starting_structure": "a calculated one from the Alexandria database"}, "ground_state": {"method": "r²SCAN+rVV10", "program": "dft", "energy_above_hull_meV_per_atom": 29, "band_gap_eV": 2.27, "magnetic_order": "none"}, "notes_on_the_results": {"notes": ["The gap with spin–orbit coupling is HSE06's, less the 0.01 eV that the coupling takes from the gap in r²SCAN on this structure."]}, "run_times": {"this_property": ["HSE06 single point with band energies (10 atoms, 48 k-points, bands at 1 k-point): 17 s on 16 vCPUs (Intel Xeon).", "r²SCAN single point, 2 runs (10 atoms): 5 s (40 k-points) and 9 s (160 k-points) on 4 vCPUs (AMD EPYC).", "r²SCAN single point with band energies, 2 runs (10 atoms, 40 k-points): 10 s (bands at 10 k-points) and 18 s (bands at 60 k-points) on 4 vCPUs (Intel Xeon).", "r²SCAN+SOC single point with band energies (10 atoms, 40 k-points, with a search for the band edges over many further k-points): 7 s on 16 vCPUs (AMD EPYC).", "Together these used 9.2 vCPU-minutes.", "Of these, the runs added for a study of the band edges with spin–orbit coupling (methods run: r²SCAN, r²SCAN+SOC) used 4.7 vCPU-minutes.", "A calculation may also rest on runs that weren't added for it."]}}